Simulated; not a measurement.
{"formula": "KAgHfS3", "space_group": "P2_1/m", "property": "Bader charges", "method": {"name": "r²SCAN, with Bader's analysis of the density", "program": "our DFT code", "known_error": "In our tests on over 100 crystals, our DFT code's and VASP's mean charges of an element differed by 0.01 e in the median, and by about 0.3 e at most, in perchlorates, where our DFT code's match a calculation with all the electrons."}, "notes": ["Sites are numbered by element in the order of the structure's list, and are given only where an element's atoms differ by 0.05 e or more.", "A Bader charge is not an oxidation state: in a salt it's usually smaller, and in an alloy it also counts how the atoms share the space.", "Our own script averages the atoms' charges, and gives any maximum of the density on a bond between two like atoms of a non-metal or metalloid to those atoms.", "The values leave out spin–orbit coupling.", "The remaining notes are on the crystal's structure and ground state.", "r²SCAN puts Cu's and Ag's filled d levels too high, so such a compound's gap is typically 0.6 to 1.1 eV too narrow, and can close."], "values": {"mean_charges_e": {"K": 0.84, "Ag": 0.26, "Hf": 2.24, "S": -1.12}, "charges_of_unlike_sites_e": {"S1": -1.13, "S2": -0.98, "S3": -1.24}, "mean_basin_volumes_Å3": {"K": 21.5, "Ag": 18.4, "Hf": 12.4, "S": 29.5}}, "structure": {"cell": {"a": 8.317, "b": 3.823, "c": 9.355, "beta": 108.72}, "sites": [["K", "2e", 0.2656, 0.25, 0.2324], ["Ag", "2e", 0.4294, 0.25, 0.8927], ["Hf", "2e", 0.8179, 0.25, 0.3441], ["S", "2e", 0.3735, 0.25, 0.6168], ["S", "2e", 0.7602, 0.25, 0.0647], ["S", "2e", 0.9634, 0.25, 0.6379]], "relaxed_in": "r²SCAN", "starting_structure": "a calculated one, made by putting other elements into a structure from the Materials Project or the Crystallography Open Database and relaxing it with the learned potential PET-OMat"}, "ground_state": {"method": "r²SCAN", "program": "our DFT code", "energy_above_hull_meV_per_atom": 8, "magnetic_order": "none"}, "run_times": {"this_property": ["Our DFT code, r²SCAN single point with Bader charges (12 atoms, 144 k-points): 51 s on 4 vCPUs (Intel Xeon)."]}}